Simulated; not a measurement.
{"formula": "ZrO2", "space_group": "Pnma", "property": "lattice thermal conductivity", "of": {"temperature_K": 300}, "method": {"name": "the phonons' Boltzmann equation with three-phonon, four-phonon and isotope scattering, and wave-like tunnelling between branches, on forces from r²SCAN", "program": "The DFT code, phono3py 4.13 and FourPhonon 1.3, with our own scripts for the force constants", "known_error": "In our test of r²SCAN near 300 K on 44 crystals that are bonded in three dimensions, it lay typically 13% above single crystals' measured values and 50% above polycrystals', and one in ten was off by a factor of 2."}, "notes": ["The conductivity is a mean over directions, for the perfect lattice as it is at 0 K, whether or not that survives to this temperature.", "The force constants were fitted to the forces in 118 randomly displaced supercells, with Born charges found by perturbation theory with r²SCAN.", "The strongest bonds set the cubic forces' share, which says little of a loosely held atom.", "The carriers' medians are weighted by the heat that each mode carries, and that of the free path needn't be the product of the other two. These medians follow whichever modes still carry the heat, so more scattering can raise them.", "Branches are counted from the lowest at each wavevector.", "The phonons' mesh has 819 wavevectors, and a listed mode's share of the heat is that of all its equivalent wavevectors together. The modes nearest Γ also stand for the longer waves that the mesh misses, so their shares, and those of the lowest frequencies, depend on the mesh.", "Tunnelling between branches is in the conductivity, and is left out of the shares of the heat and of the medians.", "An element's sites are numbered in the order in which the structure lists them.", "Wavevectors q are in the reciprocal axes of the conventional cell.", "The remaining notes are on the crystal's structure and ground state.", "A real form can lie above another if it is made at high pressure or temperature. DFT can also misrank two forms, as r²SCAN puts rutile above anatase, and hcp Co above bcc.", "The gap in r²SCAN is typically 20 to 30% too narrow, by our tests."], "values": {"conductivity_W_per_m_K": 15, "conductivity_by_axis_W_per_m_K": {"a": 12, "b": 18, "c": 16}, "isotopically_pure_conductivity_W_per_m_K": 16, "conductivity_in_100_nm_grains_W_per_m_K": 9.0, "conductivity_by_axis_within_one_100_nm_grain_W_per_m_K": {"a": 6.7, "b": 11, "c": 9.3}, "frequency_below_which_heat_is_carried_in_100_nm_grains_cm-1": {"50%": 113, "90%": 345}, "percent_of_heat_by_the_lowest_three_branches_in_100_nm_grains": 59, "lattice_thermal_diffusivity_mm2_per_s": 6.0, "isochoric_heat_capacity_MJ_per_m3_K": 2.59, "heat_carriers": {"median_free_path_nm": 60, "median_speed_km_per_s": 3.8, "median_lifetime_ps": 14, "percent_of_heat_capacity_that_carries_half_the_heat": 1.0}, "frequency_below_which_heat_is_carried_cm-1": {"50%": 81, "90%": 232}, "percent_of_heat_by_frequency_cm-1": {"0 to 50": 25, "50 to 100": 35, "100 to 150": 21, "150 to 200": 6, "200 to 250": 4, "250 to 300": 2, "300 to 350": 1, "350 to 400": 2, "over 400": 4}, "percent_of_heat_by_branch": {"1": 23, "2": 28, "3": 22, "4": 5, "5": 4, "6": 1, "7 to 36": 15}, "modes_that_carry_the_most_heat": [{"branch": 3, "at": "q = (0, 0, 1/9)", "equivalent_wavevectors": 2, "frequency_cm-1": 50, "speed_km_per_s": 7.2, "lifetime_ps": 83, "percent_of_heat": 3.6}, {"branch": 2, "at": "q = (1/7, 1/13, 1/9)", "equivalent_wavevectors": 8, "frequency_cm-1": 51, "speed_km_per_s": 4.4, "lifetime_ps": 55, "percent_of_heat": 2.9}, {"branch": 2, "at": "q = (0, 1/13, 1/9)", "equivalent_wavevectors": 4, "frequency_cm-1": 45, "speed_km_per_s": 4.4, "lifetime_ps": 76, "percent_of_heat": 2.2}, {"branch": 2, "at": "q = (1/7, 0, 0)", "equivalent_wavevectors": 2, "frequency_cm-1": 29, "speed_km_per_s": 4.6, "lifetime_ps": 130, "percent_of_heat": 2.2}, {"branch": 3, "at": "q = (1/7, 1/13, 0)", "equivalent_wavevectors": 4, "frequency_cm-1": 73, "speed_km_per_s": 7.2, "lifetime_ps": 27, "percent_of_heat": 2.1}, {"branch": 3, "at": "q = (1/7, 0, 0)", "equivalent_wavevectors": 2, "frequency_cm-1": 42, "speed_km_per_s": 6.6, "lifetime_ps": 62, "percent_of_heat": 2.0}, {"branch": 1, "at": "q = (1/7, 0, 1/9)", "equivalent_wavevectors": 4, "frequency_cm-1": 35, "speed_km_per_s": 3.8, "lifetime_ps": 97, "percent_of_heat": 2.0}, {"branch": 3, "at": "q = (0, 1/13, 0)", "equivalent_wavevectors": 2, "frequency_cm-1": 54, "speed_km_per_s": 7.1, "lifetime_ps": 40, "percent_of_heat": 1.9}], "heat_capacity_weighted_anharmonic_linewidth_percent_of_frequency": 1.6, "cubic_forces_at_classical_thermal_displacements_percent_of_harmonic": 12, "four_phonon_percent_of_heat_carrying_phonons_scattering": 3, "tunnelling_percent_of_conductivity": 2}, "measured": ["Measured on ZrO2 (phase not stated): thermal conductivity 1.95 W/(m K) (ceramic, 298 K).", "Measured on ZrO2 (phase not stated): thermal conductivity 2 W/(m K) (273 to 1473 K).", "Measured on ZrO2 (phase not stated): thermal conductivity 2 W/(m K) (typical value).", "Measured on ZrO2 (phase not stated): thermal conductivity 2 W/(m K) (ceramic, stabilised).", "Measured on ZrO2 (phase not stated): thermal conductivity 2.1 W/(m K) (ceramic, 298 K).", "Measured on ZrO2 (phase not stated): thermal conductivity 0.0209 W/(cm K)."], "structure": {"cell": {"a": 7.677, "b": 3.446, "c": 5.418}, "sites": [["Zr", "4c", 0.1693, 0.25, 0.1446], ["O", "4c", 0.3565, 0.25, 0.8703], ["O", "4c", 0.3901, 0.25, 0.392]], "relaxed_in": "r²SCAN", "starting_structure": "a calculated one from the Alexandria database"}, "ground_state": {"method": "r²SCAN", "program": "dft", "energy_above_hull_meV_per_atom": 27, "magnetic_order": "none"}, "notes_on_the_results": {"notes": ["The conductivity would be 3% higher without four-phonon scattering, and unchanged in the relaxation-time approximation.", "Our own correction for the longest sound waves, which phono3py's mesh samples poorly, gives 13% of the conductivity.", "The grains' walls are taken to scatter every phonon. The conductivity in grains includes 0.37 W/(m K) of tunnelling, which was calculated again with the walls' scattering added to the modes' widths. The values by axis within one grain include tunnelling.", "By the fitted force constants, the lowest optical mode at Γ is 101 cm⁻¹, moving the atoms mostly along c, with 81% of its kinetic energy on Zr and 19% on O (13% on O1); and the lowest mode of the waves that double the cell, at q = (1/2, 0, 0), is 66 cm⁻¹, moving the atoms mostly along c, with 73% of its kinetic energy on Zr and 27% on O (15% on O1 and 12% on O2). A mode can be low because its atoms are heavy, so these shares needn't show which atom is held most loosely.", "A separate calculation of its harmonic spectrum, by frozen waves, found no imaginary mode at its own wavevectors.", "The remaining notes are on the crystal's structure and ground state.", "The crystal lies 27 meV per atom above another structure of this formula, a measured one (COD 2300296) in space group P2_1/c."]}, "run_times": {"this_property": ["Drawing of randomly displaced supercells: 2 s on 4 vCPUs (AMD EPYC).", "r²SCAN single point, 78 runs: from 10 s (48 atoms, 4 k-points) to 27 s (60 atoms, 6 k-points) on 4 vCPUs (AMD EPYC), summing to 21 min.", "r²SCAN single point, 44 runs (60 atoms): from 7 s (2×2×2 k-mesh) to 14 s (8 k-points) on 16 vCPUs (AMD EPYC), summing to 7.0 min.", "r²SCAN DFPT permittivity and Born charges with their ground state (12 atoms, 60 k-points, further k-points of its own for the field's response): 9 s on 16 vCPUs (AMD EPYC).", "phono3py and FourPhonon, phonon Boltzmann transport with three-phonon scattering and randomly sampled four-phonon processes, after a fit of force constants to given forces (12 atoms, 819 three-phonon q-points): 4.8 min on 16 vCPUs (AMD EPYC).", "Together these used 4.6 vCPU-hours."]}}